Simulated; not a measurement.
{"formula": "SrCoPuO6", "space_group": "P-31c", "property": "refractive index and optical absorption", "method": {"name": "r²SCAN+U by independent particles, moved to HSE06's gap, without excitons, local fields, phonons or spin–orbit coupling", "program": "dft", "known_error": "In our test on pyrite, in which so large a shift was set by d levels, this method put the edge of absorption over 1 eV too high."}, "notes": ["In a magnet one shift for all transitions is crude, and those within an ion's own shell, which colour many such crystals, are missing. With Pu, spin–orbit coupling could lower the edge by anything from almost nothing to about 1.2 eV, and no value from this spectrum is corrected for that. If p, d or f levels of Pu form a band edge, spin–orbit coupling mixes them, which can brighten a weak or forbidden transition, though not one that parity forbids, and can shrink the spread between polarisations. r²SCAN+U misplaces the f levels of Pu, so the transitions from or to them are unreliable.", "Spin–orbit coupling, which is left out, splits a partly filled f shell, and may change the gap and this spectrum markedly.", "The onsets share the error of HSE06's gap. We have no test on such magnets, and in our tests on four magnetic dioxides of actinides HSE06 missed the measured gap by 0.3 eV on average.", "The remaining notes are on the crystal's structure and ground state.", "A partly filled 5f shell has several states in r²SCAN, and a calculation can end in one that is up to 0.1 eV per atom above the lowest, with another gap and another ranking of the magnetic orders.", "r²SCAN puts the filled 5f levels of plutonium too high and the empty ones too low, so the real gap may be much wider than r²SCAN's, as it was by 1.5 to 2 eV in our tests of three dioxides.", "With spin–orbit coupling a gap in r²SCAN+U is usually too narrow, so it needn't be nearer the real one than the gap without.", "r²SCAN+U can choose the wrong magnetic order, or give one to a crystal that really has none."], "caution": "Some of these results are doubtful; see the notes after them.", "values": {"refractive_index_at_long_wavelengths": 2.27, "electronic_permittivity": 5.13, "refractive_index_at_589_nm": 2.42, "refractive_index_at_589_nm_by_polarisation": {"across c": 2.52, "along c": 2.21}, "birefringence_at_long_wavelengths": 0.246, "birefringence_at_589_nm": 0.303, "abbe_number": null, "onset_of_direct_absorption_at_1_per_μm_eV": 2.7, "onset_above_band_gap_eV": 0.18, "onset_of_direct_absorption_at_10_per_μm_eV": 3.0, "direct_absorption_at_589_nm_per_μm": 0, "efficiency_of_an_ideal_solar_cell_0.5_μm_thick_by_direct_absorption_percent": 8.9}, "structure": {"cell": {"a": 5.113, "c": 11.03}, "sites": [["Sr", "2b", 0, 0, 0], ["Co", "2c", "1/3", "2/3", 0.25], ["Pu", "2d", "2/3", "1/3", 0.25], ["O", "12i", 0.013, 0.372, 0.1513]], "relaxed_in": "r²SCAN+U (U = 2.3 eV on Co)", "starting_structure": "a calculated one from the Alexandria database"}, "ground_state": {"method": "r²SCAN+U", "program": "dft", "energy_above_hull_meV_per_atom": 75, "magnetic_order": "ferromagnetic", "kind_of_order_is_decided_in_this_method": false}, "notes_on_the_results": {"notes": ["The shift to HSE06's gap, of 1.13 eV, is probably set by d or f levels. It would then be false for the other transitions, and this spectrum far from the real one.", "Every transition is moved up by 1.13 eV, which makes the least direct gap 2.57 eV, as in HSE06. The band gap in HSE06 is 2.52 eV, and without phonons nothing is absorbed between the two.", "The transition across r²SCAN+U's least direct gap, at Γ, is weak: its Kane energy 2|p|²/m is 0.02 eV, as a mean over polarisations (0.01 across c and 0.05 along c). Several states lie at each end, and the Kane energy is summed over those at one end. The first transition at that point whose mean Kane energy is 1 eV or more lies 1.65 eV higher.", "Some polarisation reaches 1 per μm at 2.62 eV, and at 2.71 eV all of them do, a spread of 0.09 eV. By axis, it is first reached at 2.71 eV across c and 2.62 eV along c.", "Up to 10 eV, the mean ε₂, smoothed by 0.1 eV, has peaks of 2.6 at 3.6 eV, 6.0 at 4.6 eV, 6.4 at 5.6 eV and 4.1 at 8.1 eV.", "The mean index rises by 0.1876 from 656 to 486 nm, for an Abbe number of 7.6, which doesn't count, since the crystal absorbs at or near those wavelengths.", "Sunlight (AM1.5G) offers 5.9 mA/cm² above the band gap of 2.52 eV, of which a film 500 nm thick on a mirror, with no reflection at its front, absorbs 4.4. With only the radiative loss of a perfect absorber with that gap, a film's efficiency would be 8.9%.", "If this gap lies between the filled and the empty d levels of Co, HSE06 may overstate it, since in pyrite it sets such levels over 1 eV farther apart than GW does (Zhang and Jiang, 2021, Front. Chem. 9, 747972). The onsets would then be too high, and the index too low.", "The remaining notes are on the crystal's structure and ground state.", "The ground state's moments on plutonium are the spins alone, without the orbital moments that spin–orbit coupling brings. The real moments on plutonium, and their order, may be quite different, or they may vanish.", "The magnetic order is undecided, since the lowest states are too close to rank with confidence."]}, "run_times": {"this_property": ["HSE06 single point, 2 runs (18 atoms, 32 k-points, spin-polarised): 48 to 59 s each on 16 vCPUs (AMD EPYC).", "PBEsol+U single point, 2 runs (18 atoms, 12 k-points, spin-polarised): 15 to 25 s each on 4 vCPUs (Intel Xeon).", "PBEsol+U search for the lowest filling of the orbitals (18 atoms, 12 k-points, spin-polarised, light settings): 3.4 min on 4 vCPUs (Intel Xeon).", "r²SCAN+U single point with independent-particle optics, 2 runs (18 atoms, 256 k-points, spin-polarised): 54 s (1 k-point for the optics, 68 empty bands) and 6.3 min (98 empty bands, k·p interpolation between the k-points) on 16 vCPUs.", "Together these used 2.7 vCPU-hours."]}}